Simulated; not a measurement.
{"series": "HfO2 with 2n Sc on cation sites and n anion vacancies, in a cell of 32 formula units, as a (111) film at +2% strain", "what_changes": "the number n", "about": "These values are gathered from the members' own records, and the series may have further members that aren't given here. A pair of members is compared in the methods that have both. The methods disagree on it if two put it in opposite orders, each by more than any stated margin, and it's otherwise too close to tell if one is within that margin. Signs are counted likewise. A percentage is null where the mean size is within the margin. Agreement between methods doesn't show that they're right.", "quantities": [{"quantity": "the monoclinic (P2₁/c) phase's energy over that of the polar phase in the film's named orientation, in meV per formula unit"}, {"quantity": "the tetragonal (P4₂/nmc) phase's energy over that of the polar phase in the film's named orientation, in meV per formula unit"}, {"quantity": "the best-oriented polar phase's energy over that of the polar phase in the film's named orientation, in meV per formula unit"}, {"quantity": "the polar phase's gap, in eV", "methods_and_checks": ["DFT, from structures that the learned potential PET-MAD proposed. Each semilocal functional has its own relaxations, and any other method is a single point on those of r²SCAN+rVV10. A film is a bulk cell, strained from its own composition's stress-free polar phase. The gap counts a defect's level. The nearest checks against measurements follow. The HSE06 gap, against a film of Hf0.5Zr0.5O2: 6% too high on 1 value (mark 10%). This met our marks."], "agreement": {"margin": 0.03, "all methods": {"on_each_pair's_order": {"agree": 3, "disagree": 0}}, "r²SCAN against r²SCAN+rVV10": {"on_each_pair's_order": {"agree": 3, "disagree": 0}, "mean_difference": 0.0733, "mean_absolute_difference_as_percent_of_the_mean_size": 1.7}, "PBEsol against r²SCAN+rVV10": {"on_each_pair's_order": {"agree": 3, "disagree": 0}, "mean_difference": -0.463, "mean_absolute_difference_as_percent_of_the_mean_size": 10.7}, "LDA against r²SCAN+rVV10": {"on_each_pair's_order": {"agree": 3, "disagree": 0}, "mean_difference": -0.513, "mean_absolute_difference_as_percent_of_the_mean_size": 11.9}, "HSE06 against r²SCAN+rVV10": {"on_each_pair's_order": {"agree": 3, "disagree": 0}, "mean_difference": 1.15, "mean_absolute_difference_as_percent_of_the_mean_size": 26.6}}}, {"quantity": "the barrier to uniform reversal by the tetragonal structure, in meV per formula unit"}, {"quantity": "the barrier to uniform reversal across the cation planes, in meV per formula unit"}, {"quantity": "the barrier on the lowest free path found, in meV per formula unit"}, {"quantity": "the polarisation that reverses by the tetragonal structure, in μC/cm²", "methods_and_checks": ["DFT, from structures that the learned potential PET-MAD proposed. Each semilocal functional has its own relaxations, and any other method is a single point on those of r²SCAN+rVV10. A film is a bulk cell, strained from its own composition's stress-free polar phase. The nearest checks against measurements follow, for r²SCAN+rVV10. The polarisation by the tetragonal route, against spontaneous ones inferred from Y-doped HfO2 films: 12% off on 3 values (mark 20%). This met our marks. That polarisation, against √3 times the remanent one of (111) HfO2 films with Ce, Y or Zr: 2.1 times as large on 5 values (mark 20%); the changes are 46% off; 2 of 2 go the right way. This missed our marks. A remanent value counts only the part of a film that is polar and switches."], "agreement": {"margin": 0.3, "all methods": {"on_each_pair's_order": {"agree": 3, "disagree": 0}}, "r²SCAN against r²SCAN+rVV10": {"on_each_pair's_order": {"agree": 3, "disagree": 0}, "mean_difference": -2.03, "mean_absolute_difference_as_percent_of_the_mean_size": 4.5}, "PBEsol against r²SCAN+rVV10": {"on_each_pair's_order": {"agree": 3, "disagree": 0}, "mean_difference": 0.6, "mean_absolute_difference_as_percent_of_the_mean_size": 1.3}, "LDA against r²SCAN+rVV10": {"on_each_pair's_order": {"agree": 3, "disagree": 0}, "mean_difference": 3.17, "mean_absolute_difference_as_percent_of_the_mean_size": 7.0}}}, {"quantity": "the polarisation that reverses across the cation planes, in μC/cm²", "methods_and_checks": ["DFT, from structures that the learned potential PET-MAD proposed. Each semilocal functional has its own relaxations, and any other method is a single point on those of r²SCAN+rVV10. A film is a bulk cell, strained from its own composition's stress-free polar phase. The nearest checks against measurements follow, for r²SCAN+rVV10. The polarisation by the tetragonal route, against spontaneous ones inferred from Y-doped HfO2 films: 12% off on 3 values (mark 20%). This met our marks. That polarisation, against √3 times the remanent one of (111) HfO2 films with Ce, Y or Zr: 2.1 times as large on 5 values (mark 20%); the changes are 46% off; 2 of 2 go the right way. This missed our marks. A remanent value counts only the part of a film that is polar and switches."], "agreement": {"margin": 0.3, "all methods": {"on_each_pair's_order": {"agree": 3, "disagree": 0}}, "r²SCAN against r²SCAN+rVV10": {"on_each_pair's_order": {"agree": 3, "disagree": 0}, "mean_difference": 1.27, "mean_absolute_difference_as_percent_of_the_mean_size": 1.8}, "PBEsol against r²SCAN+rVV10": {"on_each_pair's_order": {"agree": 3, "disagree": 0}, "mean_difference": -0.5, "mean_absolute_difference_as_percent_of_the_mean_size": 0.7}, "LDA against r²SCAN+rVV10": {"on_each_pair's_order": {"agree": 3, "disagree": 0}, "mean_difference": -0.833, "mean_absolute_difference_as_percent_of_the_mean_size": 1.2}}}]}